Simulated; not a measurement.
{"formula": "SrScPuO6", "space_group": "P-31c", "property": "relaxed structure and formation energy", "method": {"name": "r²SCAN", "program": "dft", "known_error": "On compounds of Pa to Cm in our tests, with or without rVV10, it missed over 50 measured formation enthalpies by 0.07 to 0.08 eV per atom and 147 volumes by 2.2% on average."}, "notes": ["A learned potential took the relaxation's first steps, and DFT finished it. No distortion of lower symmetry was looked for, except any that an order of spins or orbitals brings, so the crystal may be unstable against one.", "The values with spin–orbit coupling rest on a further run, with no atom moved and the spins started along c. All the others leave it out. With Pa to Cm we haven't tested the coupling's effect on the formation energy against measurement, and it can differ much between functionals and between programs.", "The hull is built from a list of measured and predicted phases of these elements, in the same method. Most of those were relaxed by a learned potential and then loosely by DFT, which in a few left the potential's cell as it was.", "In our tests the cohesive energies of 22 transition metals missed by 0.4 eV per atom on average, and a compound carries its elements' errors in proportion.", "In our tests the cohesive energies of Th to Cm missed by up to 1 eV per atom.", "The density takes Pu's mass number as 244.", "Our list of phases has no other structure of this formula, so none was compared.", "A partly filled 5f shell has several states in r²SCAN, and a calculation can end in one that is up to 0.1 eV per atom above the lowest, with another gap and another ranking of the magnetic orders.", "The moments on plutonium are the spins alone, without the orbital moment, which opposes the spin and is usually as large or larger. The real moments on plutonium, and their order, may be quite different, or they may vanish.", "Plutonium has no stable isotope, so this crystal is radioactive.", "With spin–orbit coupling a gap in r²SCAN is usually too narrow, so it needn't be nearer the real one than the gap without.", "r²SCAN can choose the wrong magnetic order, or give one to a crystal that really has none."], "caution": "Some of these results are doubtful; see the notes after them.", "values": {"formation_energy_eV_per_atom": -3.031, "energy_above_hull_meV_per_atom": 55, "cohesive_energy_eV_per_atom": 5.93, "band_gap_eV": 2.01, "gap_is_direct": false, "least_direct_gap_eV": 2.04, "density_g_per_cm3": 5.73, "volume_Å3_per_atom": 15.21, "magnetic_order": "ferromagnetic", "kind_of_order_is_decided_in_this_method": false, "net_moment_μB_per_formula_unit": 1.0, "formation_energy_with_spin_orbit_eV_per_atom": -3.105, "band_gap_with_spin_orbit_eV": 1.61, "dimensions_of_bonding": 3, "is_polar": false, "nearest_neighbours_Å": {"Pu–O": 2.0, "Sc–O": 2.11, "Sr–O": 2.54}, "neighbours": {"Sr": "6 O at 2.54 Å [SrO₆ octahedron]", "Sc": "6 O at 2.11 Å [ScO₆ octahedron, angles 76 to 96°]", "Pu": "6 O at 2.00 Å [PuO₆ octahedron, angles 81 to 94°]", "O": "1 Pu at 2.00 Å, 1 Sc at 2.11 Å and 1 Sr at 2.54 Å"}, "shortest_distances_of_other_pairs_Å": {"Sc–Pu": 3.18}, "lowest_mixture_of_other_formulas": [{"formula": "SrPuO4", "space_group": "Pbcm", "share_of_atoms": 0.667, "formation_energy_eV_per_atom": -3.02, "structure_is_by_analogy": true}, {"formula": "Sc2O3", "space_group": "Ia-3", "share_of_atoms": 0.278, "formation_energy_eV_per_atom": -3.857, "structure_is_from": "the Materials Project"}, {"formula": "O2", "space_group": "C2/m", "share_of_atoms": 0.056, "formation_energy_eV_per_atom": -0.028, "structure_is_from": "the Materials Project"}], "energy_above_that_mixture_meV_per_atom": 55}, "structure": {"cell": {"a": 5.512, "c": 10.403}, "sites": [["Sr", "2b", 0, 0, 0], ["Sc", "2c", "1/3", "2/3", 0.25], ["Pu", "2d", "2/3", "1/3", 0.25], ["O", "12i", 0.0152, 0.3773, 0.6462]], "relaxed_in": "r²SCAN", "before_relaxation": {"source": "a calculated one from the Alexandria database", "space_group": "P-31c", "cell": {"a": 5.555, "c": 10.546}, "sites": [["Sr", "2b", 0, 0, 0], ["Sc", "2c", "1/3", "2/3", 0.25], ["Pu", "2d", "2/3", "1/3", 0.25], ["O", "12i", 0.015, 0.3771, 0.6465]]}}, "notes_on_the_results": {"notes": ["The lowest orders that were compared lie within 1 meV per magnetic atom of each other, so in this method the crystal would order only below about 10 K, if at all, unless other pairs of spins couple more strongly.", "Through its 6 O, Sr shares corners with 6 Sc and 6 Pu. Through its 6 O, Sc shares edges with 3 Pu, and corners with 6 Sr. Through its 6 O, Pu shares edges with 3 Sc, and corners with 6 Sr.", "The formation energy is relative to fcc Sr (ferromagnetic in r²SCAN, unlike the real metal; the moments lower that metal by about 8 meV per Sr atom), hcp Sc (ferromagnetic in r²SCAN, unlike the real metal; the moments lower that metal by about 40 meV per Sc atom), distorted δ-Pu (not its usual form, antiferromagnetic in r²SCAN, unlike the real metal) and O₂ molecules.", "The magnetic order is undecided, since the lowest states are too close to rank with confidence.", "The gap depends on the order: in r²SCAN and on the same k-points, another state, with opposed spins and no net moment, has a gap that is 0.08 eV wider.", "The band gap is indirect, from Γ to M. Both edges of the gap belong to the majority spin. The least direct gap within one spin lies at Γ. r²SCAN puts the filled 5f levels of plutonium too high and the empty ones too low, so the real gap may be much wider than r²SCAN's, as it was by 1.5 to 2 eV in our tests of three dioxides."]}, "run_times": {"relaxation_and_ground_state": ["The learned potential PET-OMat, first guess at the structure, which DFT may not use (18 atoms): 13 s on 4 vCPUs (AMD EPYC).", "r²SCAN single point, 4 runs (18 atoms): from 5 s (32 k-points, light settings) to 47 s (48 k-points, spin-polarised) on 4 vCPUs, summing to 81 s.", "r²SCAN single point, 12 runs (spin-polarised): from 12 s to 63 s (both of those: 36 atoms, 16 k-points, light settings) on 16 vCPUs, summing to 5.9 min.", "r²SCAN relaxation (18 atoms, 48 k-points, spin-polarised, 5 steps): 46 s on 16 vCPUs (Intel Xeon).", "r²SCAN single point with band energies, 2 runs (18 atoms, 196 k-points, spin-polarised): 10 s (bands at 9 k-points) and 14 s (bands at 36 k-points) on 16 vCPUs (AMD EPYC).", "r²SCAN single point with band energies (18 atoms, 32 k-points, bands at 9 k-points, spin-polarised): 55 s on 4 vCPUs (Intel Xeon).", "r²SCAN+SOC single point with band energies, 2 runs (18 atoms, 32 k-points): 69 s (bands at 9 k-points) and 9.8 min (with a search for the band edges over many further k-points) on 16 vCPUs (Intel Xeon).", "Together these used 5.0 vCPU-hours."]}}